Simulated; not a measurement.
{"formula": "BaCaSn", "space_group": "P4/nmm", "property": "electric field gradients and quadrupole couplings", "method": {"name": "r²SCAN", "program": "dft", "known_error": "In our tests on 74 crystals, 83 quadrupole couplings of various elements lay typically 10% from the measured ones, and within 25% four times in five, though small ones can be far off."}, "notes": ["The gradients are for atoms at rest. Vzz is the tensor's principal value of largest size. A coupling is the size of eQVzz/h, for the isotope's tabulated quadrupole moment Q (Stone, IAEA, INDC(NDS)-0833, 2021).", "Spin–orbit coupling is left out, which can move the gradients at and beside Sn. In our tests it moved some heavy elements' by next to nothing, and Bi's in Bi₂Se₃ by over half.", "The remaining notes are on the crystal's structure and ground state.", "With spin–orbit coupling a gap in r²SCAN is usually too narrow, so it needn't be nearer the real one than the gap without."], "caution": "The crystal's structure or ground state is in some doubt; see the notes after the results.", "structure": {"origin_choice": 2, "cell": {"a": 5.272, "c": 8.415}, "sites": [["Ba", "2c", 0.25, 0.25, 0.3555], ["Ca", "2a", 0.75, 0.25, 0], ["Sn", "2c", 0.25, 0.25, 0.7759]], "relaxed_in": "r²SCAN", "starting_structure": "a calculated one from the Alexandria database"}, "values": {"sites": {"Ba": {"Vzz_1e21_V_per_m2": 4.11, "asymmetry": 0.0, "Vzz_axis": "along c (towards a neighbouring Sn)", "isotope": "137Ba", "quadrupole_coupling_size_MHz": 23.4, "highest_NQR_line_MHz": 11.7}, "Ca": {"Vzz_1e21_V_per_m2": 0.57, "asymmetry": 0.0, "isotope": "43Ca", "quadrupole_coupling_size_MHz": 0.561, "highest_NQR_line_MHz": 0.12}, "Sn": {"Vzz_1e21_V_per_m2": 3.07, "asymmetry": 0.0}}}, "ground_state": {"method": "r²SCAN", "program": "dft", "energy_above_hull_meV_per_atom": 11, "magnetic_order": "none"}, "notes_on_the_results": {"notes": ["The remaining notes are on the crystal's structure and ground state.", "The crystal lies 11 meV per atom above another structure of this formula, one from the Materials Project in space group Pnma.", "In r²SCAN, a gap as narrow as this crystal's is often half the real one, or less."]}, "run_times": {"this_property": ["r²SCAN single point with electric field gradients (6 atoms, 150 k-points): 8 s on 4 vCPUs (AMD EPYC)."]}}